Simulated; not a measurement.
{"formula": "SeOF", "space_group": "P1", "property": "refractive index and optical absorption", "method": {"name": "r²SCAN+rVV10 by independent particles, moved to HSE06's gap, without excitons, local fields, phonons or spin–orbit coupling", "program": "dft", "known_error": "In our tests on 54 crystals with direct gaps over 1.2 eV, it missed the refractive index measured below the gap by 3% on average, while Abbe numbers were about a quarter too high, and absorption near the edge was often only half the measured."}, "notes": ["Local fields would lower the index and the absorption most for light polarised perpendicular to its layers. In our tests on four layered semiconductors, that index less the one within the layers was 0.2 to 0.6 too high, so a large birefringence may be half the real one, and a small one many times too small or of the wrong sign.", "The onsets share the error of HSE06's gap. In our tests on 150 semiconductors to which it gave 1 to 4 eV, HSE06 missed the measured gap by 0.3 eV on average, and was up to about 1 eV too narrow in ionic ones.", "Coordinates of k are in the reciprocal axes of the conventional cell.", "The remaining notes are on the crystal's structure and ground state.", "The gap in r²SCAN+rVV10 is typically 20 to 30% too narrow, by our tests."], "caution": "The crystal's structure or ground state is in some doubt; see the notes after the results.", "structure": {"cell": {"a": 4.259, "b": 4.373, "c": 5.286, "alpha": 80.05, "beta": 81.7, "gamma": 80.07}, "sites": [["Se", "1a", 0, 0, 0], ["Se", "1a", 0.342, 0.3206, 0.6461], ["O", "1a", 0.3016, 0.6454, 0.7771], ["O", "1a", 0.7163, 0.1405, 0.6909], ["F", "1a", 0.3125, 0.9341, 0.2132], ["F", "1a", 0.8281, 0.344, 0.1353]], "relaxed_in": "r²SCAN+rVV10", "starting_structure": "a calculated one from the Alexandria database"}, "values": {"refractive_index_at_long_wavelengths": 2.08, "electronic_permittivity": 4.34, "refractive_index_at_589_nm": 2.19, "refractive_index_at_589_nm_by_polarisation": {"at 16° from c": 1.97, "at 37° from b": 2.22, "at 36° from a": 2.37}, "birefringence_at_long_wavelengths": 0.28, "birefringence_at_589_nm": 0.403, "abbe_number": 13, "onset_of_direct_absorption_at_1_per_μm_eV": 3.79, "onset_above_band_gap_eV": 0.5, "onset_of_direct_absorption_at_10_per_μm_eV": 3.85, "direct_absorption_at_589_nm_per_μm": 0, "efficiency_of_an_ideal_solar_cell_0.5_μm_thick_by_direct_absorption_percent": 0.2}, "ground_state": {"method": "r²SCAN+rVV10", "program": "dft", "energy_above_hull_meV_per_atom": 144, "magnetic_order": "none"}, "notes_on_the_results": {"notes": ["Every transition is moved up by 0.80 eV, which makes the least direct gap 3.79 eV, as in HSE06. The band gap in HSE06 is 3.30 eV, and without phonons nothing is absorbed between the two.", "The transition across r²SCAN+rVV10's least direct gap, at the zone-boundary point k = (0, 0, 0.5), is weak: its Kane energy 2|p|²/m is 0.99 eV, as a mean over polarisations. The first transition at that point whose mean Kane energy is 1 eV or more lies 1.95 eV higher. But absorption is strong just above that gap, so the transition across the least direct gap doesn't describe the edge.", "Some polarisation reaches 1 per μm at 3.79 eV, and at 3.90 eV all of them do, a spread of 0.10 eV. The first polarisation lies at 42° from a and the last at 42° from c, 83° apart.", "Up to 11 eV, the mean ε₂, smoothed by 0.1 eV, has 5 peaks, of which the lowest in energy and the most prominent are 8.3 at 4.3 eV, 5.7 at 5.9 eV, 3.6 at 8.1 eV and 3.5 at 9.6 eV.", "The remaining notes are on the crystal's structure and ground state.", "The crystal's relaxation moved far from the starting structure."]}, "run_times": {"this_property": ["HSE06 single point with band energies (6 atoms, 96 k-points, bands at 4 k-points): 12 s on 16 vCPUs (Intel Xeon).", "r²SCAN+rVV10 single point with independent-particle optics (6 atoms, 200 k-points, 100-point k-mesh for the optics, 50 bands, k·p interpolation between the k-points): 39 s on 4 vCPUs (Intel Xeon).", "r²SCAN+rVV10 single point with independent-particle optics (6 atoms, 200 k-points, 1 k-point for the optics, 11 empty bands): 41 s on 4 vCPUs (Intel Xeon).", "Together these used 8.5 vCPU-minutes."]}}